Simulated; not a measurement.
{"series": "Guests making the same hops into vacancies of amorphous Ti₃₅Al₁₅N₅₀, in which only the guest changes", "guest": "W", "host": "amorphous Ti₃₅Al₁₅N₅₀", "what": "One W atom on a site of Ti, hopping into a vacancy of that site's element beside it. A real glass needn't diffuse by vacancies, which can close up, above all when it's warm.", "method": "Plane-wave PAW DFT in our DFT code, in neutral cells at the host's own lattice, with a Gaussian smearing of 0.1 eV and no vibrational terms. r²SCAN relaxed the atoms to about 0.025 eV/Å, and ran climbing-image elastic bands to 0.06, at the one k-point (¼, ¼, ¼) and without the program's default test that a top has only one unstable direction. Its energies are single points with a search for lower electronic states, on a shifted 2×2×2 mesh, with a smooth cutoff centred on 510 eV, and are extrapolated to no smearing. PBEsol and RPBE have the same structures, scaled to the host's volume in that functional, with no relaxation or search of their own, so a very low barrier can come out negative. They start from r²SCAN's state, or for a foreign guest from V to Ni afresh, with a moment on it.", "search": "The learned potential PET-MAD-S 1.6 tried 24 random vacancies, each with up to three of its nearest like atoms. 23 stayed open at both ends of a hop with a barrier, and each took its easiest such hop. r²SCAN ran 12 of them for the host's own atom, and these are among those that it confirmed. So they aren't a fair sample of all its sites, and probably favour that atom over a guest. A guest starts from that atom's band. The potential also relaxed three bowed paths for it, and r²SCAN ran the lowest that went another way, if that was about as low. Other neighbours' hops, and the vacancy's way back round the guest, weren't tried.", "definitions": "The substitution energy is that of exchanging a host atom for the guest, with both elements as reservoirs. It and the binding count from any lower state to which the host relaxed once its atom was put back (host_settled_by_eV). A vacancy's formation energy is against its own element too. The binding is positive where the guest makes the vacancy cheaper to form. The barrier is the path's top over its start. The activation over the host's own atom is the guest's barrier, less that atom's on the same hop and less the binding. An element's reference is its crystal, relaxed in each functional: body-centred cubic W; hexagonal close-packed Ti. A rate is (kT/h) exp(−barrier/kT), with that prefactor assumed, for a guest that is already at the start. It ignores the hop back, and so is no rate of diffusion. Neighbours lie within 0.45 Å of the sum of the two covalent radii. Charges and volumes are Bader's, and are null where the program warned of unstable basins at or beside the guest, and for Be, whose charges proved erratic. Moments are Hirshfeld's, and in a host that is otherwise no magnet a small one on the cell alone may be an artefact. atoms_near lists those within 3.6 Å of the guest, by their x, y and z from it in Å. band is at the one k-point, and gives each image's distance of the guest from its start in Å, and its energy in eV. Of the other bands, an unfinished one was usually stopped as too high, so its top is no saddle, and one to no well ends under 0.05 eV below its top. band's_warnings are the program's own codes. estimated_change_at_a_relaxed_volume_eV comes from the pressures and the bulk modulus, and isn't included in any value.", "lab_check": "This sort of host hasn't been checked. In metallic glasses, changes between guests in the main method's mean activation over the host's own atom missed those in measured activation energies of diffusion by 105% of their size.", "known_errors": "Sites differ, and one guest's barriers in one host scatter by a median 60% of their mean. A missed path leaves a barrier too high. Twice as many bowed paths from another seed moved 48 barriers by a mean of 0.000 eV (0.0% of their mean size). Going from the one k-point to the mesh moved 1309 barriers of voids and vacancies by a mean of 0.05 eV (5% of their mean size), and a 3×3×3 mesh then moved 16 voids' barriers by a mean of 0.02 eV (1% of their mean size). VASP's r²SCAN, on the same structures, differed from 23 barriers by a mean of 0.005 eV (0.5% of their mean size). The test of a top's order left 13 voids' barriers unchanged, 12 of them in metallic glasses. Three more, in trial cells of nitrides, gave no comparison, as the repeat found a lower start. No larger cell was tried.", "the_host": {"cells": "3 periodic cells with no surface, chosen from four or five for a low energy and no strong Bragg peak, though so small a cell can be partly ordered or demixed. Learned potentials quenched them from the melt (NEP89, under 1 GPa, at about 400 K/ps; PET-MAD-S 1.6 at about 200 K/ps), with springs to keep hot anions from pairing. The learned PET-MAD-S 1.6 annealed each briefly and kept whichever of 430 or more local disturbances, swaps of unlike atoms among them, lowered it, and r²SCAN relaxed it to about zero stress. Such a glass can still settle further, and a deposited film can be more porous, less pure or crystalline.", "atoms_in_a_cell": {"Al": 18, "N": 60, "Ti": 42}, "in_r²SCAN_without_spin": {"density_g_cm3": 4.16, "one_cell's_rough_bulk_modulus_GPa": 170, "states_at_the_Fermi_level_per_eV_and_atom": 0.29, "mean_Bader_charges_e": {"Al": 2.34, "N": -1.94, "Ti": 1.77}}}, "over_the_hops": {"on_Ti_sites": {"substitution_energy_eV": {"count": 4, "mean": {"r²SCAN": 2.96, "PBEsol": 2.63, "RPBE": 2.65}, "r²SCAN's_range": [2.4, 3.52], "r²SCAN's_standard_error": 0.23, "methods'_agreement_beyond_0.05_eV": {"on_each_member's_sign": {"agree": 4, "disagree": 0}, "on_each_pair's_order": {"agree": 5, "disagree": 0, "too_close_to_tell": 1}}}, "binding_to_the_vacancy_eV": {"count": 3, "mean": {"r²SCAN": 0.04, "PBEsol": 0.06, "RPBE": 0.05}, "r²SCAN's_range": [-0.09, 0.17], "r²SCAN's_standard_error": 0.07, "methods'_agreement_beyond_0.05_eV": {"on_each_member's_sign": {"agree": 1, "disagree": 0, "too_close_to_tell": 2}, "on_each_pair's_order": {"agree": 3, "disagree": 0}}}, "barrier_eV": {"count": 4, "mean": {"r²SCAN": 0.74, "PBEsol": 0.74, "RPBE": 0.69}, "r²SCAN's_range": [0.32], "r²SCAN's_standard_error": 0.22, "methods'_agreement_beyond_0.05_eV": {"on_each_member's_sign": {"agree": 4, "disagree": 0}, "on_each_pair's_order": {"agree": 4, "disagree": 1, "too_close_to_tell": 1}}}, "activation_over_the_host's_own_atom_eV": {"count": 3, "mean": {"PBEsol": 0.14, "RPBE": 0.11}, "r²SCAN's_range": [0.02], "r²SCAN's_standard_error": 0.07, "methods'_agreement_beyond_0.05_eV": {"on_each_member's_sign": {"agree": 1, "disagree": 0, "too_close_to_tell": 2}, "on_each_pair's_order": {"agree": 2, "disagree": 1}}}}}, "hops": [{"hop": 1, "cell": 1, "between_sites_of": "Ti", "barrier_eV": {"r²SCAN": 0.32, "PBEsol": 0.33, "RPBE": 0.32}, "end_over_start_eV": {"r²SCAN": -1.45, "PBEsol": -1.01, "RPBE": -1.48}, "substitution_energy_eV": {"r²SCAN": 2.96, "PBEsol": 2.74, "RPBE": 2.73}, "binding_to_the_vacancy_eV": {"r²SCAN": -0.09, "PBEsol": -0.04, "RPBE": -0.04}, "activation_over_the_host's_own_atom_eV": {"r²SCAN": 0.1, "PBEsol": -0.02, "RPBE": -0.01}, "barrier_of_the_host's_own_atom_eV": {"r²SCAN": 0.31, "PBEsol": 0.4, "RPBE": 0.37}, "vacancy's_formation_energy_with_no_guest_eV": {"r²SCAN": 3.22, "RPBE": 2.9}, "log10_of_the_hop's_rate_per_s": {"100 °C": {"r²SCAN": 8.5, "PBEsol": 8.5, "RPBE": 8.6, "spread": 0.1}, "400 °C": {"r²SCAN": 10.7, "PBEsol": 10.7, "RPBE": 10.8, "spread": 0.1}}, "in_r²SCAN": {"with_no_vacancy": {"distance_from_the_site_Å": 0.1, "neighbours": {"Al": {"count": 1, "shortest_Å": 3.15, "mean_Å": 3.15}, "N": {"count": 4, "shortest_Å": 2.04, "mean_Å": 2.08}, "Ti": {"count": 7, "shortest_Å": 2.71, "mean_Å": 2.95}}, "charge_e": 1.11, "volume_Å³": 18.2, "moment_μB": 0.0, "cell's_moment_μB": 0.3}, "at_the_start": {"neighbours": {"Al": {"count": 1, "shortest_Å": 3.24, "mean_Å": 3.24}, "N": {"count": 4, "shortest_Å": 1.97, "mean_Å": 2.06}, "Ti": {"count": 7, "shortest_Å": 2.65, "mean_Å": 3.05}}, "charge_e": 1.4, "volume_Å³": 17.3, "moment_μB": 0.0, "cell's_moment_μB": 0.6, "atoms_near": "N -0.22 1.71 0.96; N 1.96 -0.14 0.40; N -0.91 -1.34 -1.31; N -0.73 -1.04 1.76; Ti 1.27 -1.26 1.96; Ti -1.38 -2.37 0.45; Ti -0.64 0.67 2.70; Ti 1.76 1.77 1.40; Ti 2.84 1.12 -0.90; Al -0.51 -0.76 -3.11; N 1.46 0.55 2.97; N 0.54 0.72 -3.36; N -3.33 0.78 -0.77; Ti 3.03 -1.75 -0.12; Ti 0.54 2.53 -2.37"}, "at_the_top": {"neighbours": {"Al": {"count": 2, "shortest_Å": 3.18, "mean_Å": 3.21}, "N": {"count": 5, "shortest_Å": 2.0, "mean_Å": 2.13}, "Ti": {"count": 5, "shortest_Å": 2.64, "mean_Å": 3.01}}, "charge_e": 1.78, "volume_Å³": 14.7, "moment_μB": 0.4, "cell's_moment_μB": 0.5, "moment's_size_in_each_method_μB": {"r²SCAN": 0.4, "PBEsol": 0.0, "RPBE": 0.0}, "atoms_near": "N 0.30 1.70 1.00; N -1.90 0.28 -0.78; N -0.08 -1.61 -1.32; N -0.10 -1.03 1.82; N 2.38 -0.23 0.29; Ti -0.56 -2.52 0.54; Ti 0.10 0.67 2.81; Ti 2.23 1.61 1.15; Ti 1.91 -1.24 1.95; Al -1.99 -1.53 -1.94; Al 0.26 -0.90 -3.11; Al -1.85 1.27 -2.58; N -2.57 -2.28 0.31; Ti -3.51 -0.46 0.11; N 1.25 0.64 -3.27"}, "moving_most_across_the_top": "the guest", "at_the_end": {"neighbours": {"Al": {"count": 2, "shortest_Å": 2.95, "mean_Å": 3.06}, "N": {"count": 4, "shortest_Å": 1.86, "mean_Å": 1.93}, "Ti": {"count": 4, "shortest_Å": 2.78, "mean_Å": 3.01}}, "charge_e": 1.89, "volume_Å³": 15.4, "moment_μB": 0.0, "cell's_moment_μB": 0.7}, "jump_Å": 2.82, "neighbours_left_behind": 9, "other_atoms_that_moved_over_1_Å": ["N 1.1"], "band": [[0.0, 0.0], [0.1, 0.01], [0.7, 0.34], [1.3, -0.26], [1.0, -0.36], [1.2, -0.37], [1.5, -0.68], [1.8, -0.1], [1.8, -0.18], [2.3, -0.02], [2.8]], "moved_with_spin": false, "rise_in_the_cell's_pressure_from_start_to_top_GPa": 0.04, "estimated_change_at_a_relaxed_volume_eV": {"barrier": 0.0}}}, {"hop": 2, "cell": 1, "between_sites_of": "Ti", "barrier_eV": {"PBEsol": 1.54, "RPBE": 1.23}, "end_over_start_eV": {"r²SCAN": -0.52, "PBEsol": -0.6, "RPBE": -0.59}, "substitution_energy_eV": {"r²SCAN": 2.4, "PBEsol": 2.06, "RPBE": 2.12}, "binding_to_the_vacancy_eV": {"r²SCAN": 0.17, "PBEsol": 0.19, "RPBE": 0.14}, "activation_over_the_host's_own_atom_eV": {"PBEsol": 0.37, "RPBE": 0.28}, "barrier_of_the_host's_own_atom_eV": {"r²SCAN": 0.92, "PBEsol": 0.98, "RPBE": 0.81}, "log10_of_the_hop's_rate_per_s": {"100 °C": {"r²SCAN": -5.3, "PBEsol": -7.9, "RPBE": -3.8, "spread": 4.1}, "400 °C": {"r²SCAN": 3.1, "PBEsol": 1.6, "RPBE": 3.9, "spread": 2.3}}, "in_r²SCAN": {"with_no_vacancy": {"distance_from_the_site_Å": 0.1, "neighbours": {"Al": {"count": 2, "shortest_Å": 2.51, "mean_Å": 2.7}, "N": {"count": 4, "shortest_Å": 1.96, "mean_Å": 2.1}, "Ti": {"count": 5, "shortest_Å": 2.91, "mean_Å": 3.03}}, "charge_e": null, "moment_μB": 0.0, "cell's_moment_μB": 1.0}, "at_the_start": {"neighbours": {"Al": {"count": 2, "shortest_Å": 2.48, "mean_Å": 2.67}, "N": {"count": 4, "shortest_Å": 1.95, "mean_Å": 2.11}, "Ti": {"count": 4, "shortest_Å": 2.93, "mean_Å": 3.01}}, "charge_e": 0.69, "volume_Å³": 20.5, "moment_μB": 0.0, "atoms_near": "N 1.62 -1.06 -0.26; N -0.21 0.94 -1.72; N 1.04 0.42 1.88; N -1.28 1.69 0.93; Al -1.41 -2.03 -0.18; Al 2.64 -0.31 1.04; Ti -0.63 2.75 -0.78; Ti -0.90 0.89 2.73; Ti 1.02 -2.51 -1.34; Ti -0.64 -0.66 -2.94"}, "at_the_top": {"neighbours": {"Al": {"count": 2, "shortest_Å": 2.82, "mean_Å": 2.83}, "N": {"count": 3, "shortest_Å": 1.98, "mean_Å": 2.05}, "Ti": {"count": 4, "shortest_Å": 2.53, "mean_Å": 2.97}}, "charge_e": 0.84, "volume_Å³": 19.2, "moment_μB": 0.0, "cell's_moment_μB": 0.1, "atoms_near": "N 0.30 -1.05 -1.65; N -1.29 1.41 -0.66; N 1.16 -1.43 1.12; Ti 0.04 -2.53 -0.07; Ti -1.70 -0.33 -1.87; Al -2.23 -1.34 1.09; Al 1.80 -0.09 2.20; N 1.31 2.35 -0.94; N 0.28 0.78 2.88; Ti -0.29 2.52 -2.08; Al 1.84 2.72 0.93; Ti -1.74 3.06 0.24; N 2.97 1.25 1.53"}, "moving_most_across_the_top": "the guest", "at_the_end": {"neighbours": {"Al": {"count": 2, "shortest_Å": 3.12, "mean_Å": 3.2}, "N": {"count": 4, "shortest_Å": 1.9, "mean_Å": 1.95}, "Ti": {"count": 5, "shortest_Å": 2.7, "mean_Å": 2.99}}, "charge_e": 1.8, "volume_Å³": 14.4, "moment_μB": 0.0, "cell's_moment_μB": 1.4}, "jump_Å": 2.35, "neighbours_left_behind": 4, "other_atoms_that_moved_over_1_Å": ["Ti 1.6"], "band": [[0.0, 0.0], [0.0, -0.05], [0.3, 0.34], [0.7, 0.88], [1.1, 1.12], [1.6, 1.26], [2.2, 0.5], [2.4, 0.11], [2.4, -0.04], [2.4, -0.47]], "band's_warnings": ["neb_end_point"], "moved_with_spin": false, "rise_in_the_cell's_pressure_from_start_to_top_GPa": 0.9, "estimated_change_at_a_relaxed_volume_eV": {"barrier": -0.01}}, "notes_on_the_results": {"doubts": ["At the end, a host atom lies over 1 Å from its place in the hop of the host's own atom."]}}, {"hop": 3, "cell": 2, "between_sites_of": "Ti", "barrier_eV": {"r²SCAN": 0.68, "PBEsol": 0.82, "RPBE": 0.63}, "end_over_start_eV": {"r²SCAN": -0.98, "PBEsol": -0.84, "RPBE": -0.88}, "substitution_energy_eV": {"r²SCAN": 2.97, "PBEsol": 2.59, "RPBE": 2.64}, "binding_to_the_vacancy_eV": {"r²SCAN": 0.04, "PBEsol": 0.04, "RPBE": 0.06}, "activation_over_the_host's_own_atom_eV": {"r²SCAN": 0.02, "PBEsol": 0.06, "RPBE": 0.05}, "barrier_of_the_host's_own_atom_eV": {"r²SCAN": 0.62, "PBEsol": 0.72, "RPBE": 0.52}, "vacancy's_formation_energy_with_no_guest_eV": {"r²SCAN": 2.84, "PBEsol": 3.07, "RPBE": 2.36}, "log10_of_the_hop's_rate_per_s": {"100 °C": {"r²SCAN": 3.7, "PBEsol": 1.8, "RPBE": 4.3, "spread": 2.5}, "400 °C": {"r²SCAN": 8.1, "PBEsol": 7.0, "RPBE": 8.4, "spread": 1.4}}, "in_r²SCAN": {"with_no_vacancy": {"distance_from_the_site_Å": 0.0, "neighbours": {"N": {"count": 6, "shortest_Å": 1.98, "mean_Å": 2.16}, "Ti": {"count": 7, "shortest_Å": 2.54, "mean_Å": 2.83}}, "charge_e": 1.74, "volume_Å³": 12.1, "moment_μB": 0.0, "cell's_moment_μB": 1.9}, "at_the_start": {"neighbours": {"Al": {"count": 1, "shortest_Å": 3.26, "mean_Å": 3.26}, "N": {"count": 6, "shortest_Å": 1.94, "mean_Å": 2.13}, "Ti": {"count": 6, "shortest_Å": 2.57, "mean_Å": 2.8}}, "charge_e": 1.93, "volume_Å³": 12.0, "moment_μB": 0.0, "cell's_moment_μB": 0.4, "atoms_near": "N 0.81 1.33 -1.15; N -1.09 1.49 0.79; N 0.60 -1.94 -0.31; N -1.51 -0.58 -1.32; N -1.65 -0.88 1.40; N 1.34 0.94 1.71; Ti -0.51 0.35 2.49; Ti 0.54 2.67 0.52; Ti -1.46 -2.36 0.18; Ti -0.55 0.82 -2.60; Ti -2.87 0.40 0.30; Ti -0.09 -2.06 -2.14; Al 3.07 0.58 0.96; N 0.59 -0.67 -3.39; N 0.39 -1.56 3.14"}, "at_the_top": {"neighbours": {"Al": {"count": 1, "shortest_Å": 3.0, "mean_Å": 3.0}, "N": {"count": 6, "shortest_Å": 1.97, "mean_Å": 2.22}, "Ti": {"count": 6, "shortest_Å": 2.61, "mean_Å": 2.87}}, "charge_e": null, "moment_μB": 0.0, "cell's_moment_μB": 0.3, "atoms_near": "N 0.46 1.56 -1.11; N 0.14 -1.96 -0.18; N -1.43 1.39 0.76; N -1.88 -0.55 -1.05; N 0.97 1.05 1.84; Ti -0.96 0.27 2.41; Ti -0.93 0.88 -2.38; N 2.66 -0.34 -0.39; Ti 0.16 2.73 0.53; Ti -1.86 -2.06 0.47; Ti -0.60 -2.03 -2.01; Al 2.68 0.55 1.22; N -2.37 -0.82 1.78; N 0.09 -0.64 -3.26; Ti -3.33 0.45 0.50; N -0.08 -1.57 3.22"}, "moving_most_across_the_top": "the guest", "at_the_end": {"neighbours": {"Al": {"count": 2, "shortest_Å": 3.17, "mean_Å": 3.22}, "N": {"count": 5, "shortest_Å": 1.86, "mean_Å": 2.01}, "Ti": {"count": 6, "shortest_Å": 2.87, "mean_Å": 3.08}}, "charge_e": 2.2, "volume_Å³": 12.0, "moment_μB": 0.0, "cell's_moment_μB": 0.5}, "jump_Å": 2.77, "neighbours_left_behind": 8, "other_atoms_that_moved_over_1_Å": [], "band": [[0.0, 0.0], [0.2], [0.3, 0.51], [0.5, 0.74], [1.0, 0.21], [1.2, 0.1], [1.3, 0.56], [1.8, 0.34], [2.3, -0.23], [2.6, -0.79], [2.8, -0.98]], "moved_with_spin": false, "rise_in_the_cell's_pressure_from_start_to_top_GPa": 0.18, "estimated_change_at_a_relaxed_volume_eV": {"barrier": 0.0}}, "notes_on_the_results": {"doubts": ["At the end, a host atom lies over 1 Å from its place in the hop of the host's own atom."]}}, {"hop": 4, "cell": 3, "between_sites_of": "Ti", "no_binding": "The guest's places with and without the vacancy are 1.3 Å apart, so the difference between two sites might count as binding.", "barrier_eV": {"r²SCAN": 0.63, "PBEsol": 0.26, "RPBE": 0.59}, "end_over_start_eV": {"r²SCAN": -0.55, "PBEsol": -0.86, "RPBE": -0.58}, "substitution_energy_eV": {"r²SCAN": 3.52, "PBEsol": 3.12, "RPBE": 3.12}, "barrier_of_the_host's_own_atom_eV": {"r²SCAN": 0.59, "PBEsol": 0.45, "RPBE": 0.56}, "vacancy's_formation_energy_with_no_guest_eV": {"r²SCAN": 2.75, "PBEsol": 3.31, "RPBE": 2.3}, "log10_of_the_hop's_rate_per_s": {"100 °C": {"r²SCAN": 4.4, "PBEsol": 9.4, "RPBE": 4.9, "spread": 5.0}, "400 °C": {"r²SCAN": 8.5, "PBEsol": 11.2, "RPBE": 8.7, "spread": 2.7}}, "in_r²SCAN": {"with_no_vacancy": {"distance_from_the_site_Å": 0.0, "neighbours": {"Al": {"count": 4, "shortest_Å": 2.73, "mean_Å": 2.93}, "N": {"count": 5, "shortest_Å": 1.87, "mean_Å": 2.04}, "Ti": {"count": 4, "shortest_Å": 2.7, "mean_Å": 3.14}}, "charge_e": 2.06, "volume_Å³": 11.6, "moment_μB": 0.0, "cell's_moment_μB": 1.0}, "at_the_start": {"neighbours": {"Al": {"count": 3, "shortest_Å": 2.82, "mean_Å": 3.08}, "N": {"count": 4, "shortest_Å": 1.85, "mean_Å": 1.94}, "Ti": {"count": 6, "shortest_Å": 2.95, "mean_Å": 3.39}}, "charge_e": 2.09, "volume_Å³": 14.2, "moment_μB": 0.3, "cell's_moment_μB": 1.2, "moment's_size_in_each_method_μB": {"r²SCAN": 0.3, "PBEsol": 0.0, "RPBE": 0.0}, "atoms_near": "N -0.71 1.61 -0.57; N -0.87 -1.48 -0.75; N 1.85 0.65 0.03; N 0.44 -0.17 1.99; Al 1.68 1.34 1.83; Ti 1.40 2.50 -0.68; Ti -0.19 -1.12 -2.82; Al -2.72 -1.20 -1.06; Al -1.82 2.67 0.52; N -3.31 -0.06 0.34; N -1.82 1.75 2.16; N 1.56 -2.35 -1.88; Al -0.96 -0.75 3.20; Ti -1.06 2.36 -2.43; N 1.30 3.06 1.24; Ti 0.10 -3.29 -1.40"}, "at_the_top": {"neighbours": {"Al": {"count": 1, "shortest_Å": 3.0, "mean_Å": 3.0}, "N": {"count": 6, "shortest_Å": 1.97, "mean_Å": 2.15}, "Ti": {"count": 6, "shortest_Å": 2.95, "mean_Å": 3.2}}, "charge_e": 2.21, "volume_Å³": 12.5, "moment_μB": 0.7, "cell's_moment_μB": 1.6, "moment's_size_in_each_method_μB": {"r²SCAN": 0.7, "PBEsol": 0.0, "RPBE": 0.4}, "atoms_near": "N -1.43 -1.12 -0.76; N -0.80 1.81 -0.54; N 0.24 0.36 2.03; N 1.74 1.13 0.13; N 1.03 -1.14 -1.59; N 0.04 -2.37 0.74; Ti -0.23 -2.66 -1.28; Ti -0.57 -0.59 -2.87; Al 1.44 1.84 1.88; Ti 1.13 2.89 -0.58; Ti -1.90 -2.36 1.12; Al -3.11 -0.51 -1.09; Ti 1.41 -1.06 2.85; Al -1.18 -0.15 3.21; Ti 3.31 0.92 -0.84"}, "moving_most_across_the_top": "the guest", "at_the_end": {"neighbours": {"Al": {"count": 1, "shortest_Å": 3.0, "mean_Å": 3.0}, "N": {"count": 6, "shortest_Å": 1.95, "mean_Å": 2.15}, "Ti": {"count": 6, "shortest_Å": 2.81, "mean_Å": 2.97}}, "charge_e": 1.91, "volume_Å³": 12.5, "moment_μB": 0.1, "cell's_moment_μB": 0.7}, "jump_Å": 1.79, "neighbours_left_behind": 5, "other_atoms_that_moved_over_1_Å": [], "band": [[0.0, 0.0], [0.3, 0.22], [0.5, 0.26], [0.6, 0.63], [1.2, 0.17], [1.6, -0.21], [1.8, -0.43], [1.8, -0.55]], "moved_with_spin": false, "rise_in_the_cell's_pressure_from_start_to_top_GPa": -0.62, "estimated_change_at_a_relaxed_volume_eV": {"barrier": 0.02}}}], "run_times": ["r²SCAN relaxations and elastic bands in our DFT code, for a hop into a vacancy, 4 runs (119 atoms): 36 to 44 s each on one H200.", "searches for lower electronic states, and single points in r²SCAN, PBEsol and RPBE, in our DFT code, 6 runs (119 to 120 atoms): 34 to 154 s each on one H200.", "a search for paths on the learned potential PET-MAD-S 1.6, 4 runs (119 atoms): 478 to 900 s each on 4 vCPUs (AMD EPYC, Intel Xeon).", "r²SCAN relaxations and elastic bands in our DFT code, for a hop into a vacancy, 4 runs (119 atoms): 527 to 1,012 s each on 16 vCPUs (Intel Xeon, Intel Xeon 6975P-C).", "searches for lower electronic states, and single points in r²SCAN, PBEsol and RPBE, in our DFT code, 8 runs (119 to 120 atoms): 769 to 10,882 s each on 16 vCPUs (AMD EPYC, Intel Xeon).", "r²SCAN relaxations in our DFT code, of a guest on the host's site, 4 runs (120 atoms): 64 to 140 s each on 8 vCPUs (AMD EPYC).", "r²SCAN relaxation of an element's crystal in our DFT code, 2 runs (1 to 2 atoms): 9 to 12 s each on 8 vCPUs (AMD EPYC).", "PBEsol relaxation of an element's crystal in our DFT code, 2 runs (1 to 2 atoms): 7 to 8 s each on 8 vCPUs (AMD EPYC).", "RPBE relaxation of an element's crystal in our DFT code, 2 runs (1 to 2 atoms): 8 s each on 8 vCPUs (AMD EPYC).", "searches for lower electronic states, and single points in r²SCAN, PBEsol and RPBE, in our DFT code (120 atoms): 42 s on one H100."]}